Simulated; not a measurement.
{"formula": "CaU3P4", "space_group": "Cmmm", "property": "Bader charges", "method": {"name": "r²SCAN, with Bader's analysis of the density", "program": "our DFT code", "known_error": "In our tests on over 100 crystals, our DFT code's and VASP's mean charges of an element differed by 0.01 e in the median, and by about 0.3 e at most, in perchlorates, where our DFT code's match a calculation with all the electrons."}, "notes": ["A Bader charge is not an oxidation state: in a salt it's usually smaller, and in an alloy it also counts how the atoms share the space.", "Our own script averages the atoms' charges, and gives any maximum of the density on a bond between two like atoms of a non-metal or metalloid to those atoms.", "Electrons between the atoms, as in an electride, count as an atom's unless the density has a maximum there.", "The values leave out spin–orbit coupling.", "The remaining notes are on the crystal's structure and ground state.", "A partly filled 5f shell has several states in r²SCAN, and a calculation can end in one that is up to 0.1 eV per atom above the lowest, with another gap and another ranking of the magnetic orders. In our tests, r²SCAN's volumes for metals with moments on uranium ran from 4% too small to 7% too large.", "DFT can miss strong correlation in the 5f bands of uranium, so the real states at the Fermi level may be quite different.", "r²SCAN can give a metal moments that are too large, or that the real one lacks, and can choose the wrong order."], "caution": "The crystal's structure or ground state is in some doubt; see the notes after the results.", "values": {"mean_charges_e": {"Ca": 1.42, "U": 1.72, "P": -1.65}, "mean_basin_volumes_Å3": {"Ca": 13.4, "U": 21.3, "P": 27.8}}, "structure": {"cell": {"a": 8.218, "b": 11.495, "c": 3.988}, "sites": [["Ca", "2a", 0, 0, 0], ["U", "2b", 0.5, 0, 0], ["U", "4f", 0.25, 0.25, 0.5], ["P", "4h", 0.2601, 0, 0.5], ["P", "4i", 0, 0.2523, 0]], "relaxed_in": "r²SCAN", "starting_structure": "a calculated one from the Alexandria database"}, "ground_state": {"method": "r²SCAN", "program": "our DFT code", "energy_above_hull_meV_per_atom": 2, "magnetic_order": "ferromagnetic"}, "notes_on_the_results": {"notes": ["The remaining notes are on the crystal's structure and ground state.", "The ground state's moments on uranium are the spins alone, without the orbital moments that spin–orbit coupling brings. The real moments on uranium, and their order, may be quite different, and in many such metals they vanish."]}, "run_times": {"this_property": ["Our DFT code, r²SCAN single point with Bader charges (8 atoms, 432 k-points, spin-polarised): 88 s on 16 vCPUs (Intel Xeon)."]}}